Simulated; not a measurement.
{"formula": "TiTaIrPt", "space_group": "I-4m2", "property": "magnetic moments under pressure", "method": {"name": "r²SCAN, from cells of slightly less and more volume with the shape and atoms relaxed, at 0 K", "program": "dft", "known_error": "In our tests of r²SCAN on three strongly magnetic metals, the net moment's fall with pressure was within 12% of the measured one in two of them, but three times too small in YFe₂, and in 29 crystals whose d ln m/d ln V was 1 or more, another meta-GGA found no magnetic order in half, and typically differed by a factor of two in the rest."}, "notes": ["The values leave out spin–orbit coupling."], "caution": "The crystal's structure or ground state is in some doubt; see the notes after the results.", "structure": {"cell": {"a": 4.015, "c": 7.7}, "sites": [["Ti", "2a", 0, 0, 0], ["Ta", "2b", 0, 0, 0.5], ["Ir", "2c", 0, 0.5, 0.25], ["Pt", "2d", 0, 0.5, 0.75]], "relaxed_in": "r²SCAN", "starting_structure": "a calculated one from the Alexandria database"}, "values": {"log_moment_slope_with_log_volume": 15.2, "hydrostatic_bulk_modulus_GPa": 249}, "ground_state": {"method": "r²SCAN", "program": "dft", "energy_above_hull_meV_per_atom": 50, "magnetic_order": "antiferromagnetic", "kind_of_order_is_decided_in_this_method": false}, "notes_on_the_results": {"notes": ["With 2% less and more volume (steps of 0.02 in ln V), and the shape and atoms relaxed, in the same magnetic order, the pressure changes by +5.21 and −4.75 GPa, which is a bulk modulus of 249 GPa. Each 1% of volume changes a by 0.37% and c by 0.26%.", "The integral of the spin density's size, which is 0.11 μB per atom, changes by −33.88% when squeezed and by +27.05% when stretched, so d ln m/d ln V is 15.23.", "The remaining notes are on the crystal's structure and ground state.", "The magnetic order is undecided, since the lowest states are too close to rank with confidence. Only some starts reach its moments, and DFT often gives such a metal moments that the real one lacks, so this one's may not be real."]}, "run_times": {"this_property": ["r²SCAN relaxation in a fixed cell, 9 runs (8 atoms, 720 k-points, spin-polarised): from 67 s (1 step) to 2.5 min (3 steps) on 16 vCPUs, summing to 15 min."]}}